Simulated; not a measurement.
{"formula": "Ti3SnCN", "space_group": "P-3m1", "property": "Mössbauer parameters", "of": {"nucleus": "119Sn"}, "method": {"name": "r²SCAN", "program": "dft", "known_error": "In our tests its isomer shifts missed 27 measured ones by 0.12 mm/s on average, and its splittings were typically a quarter off, and too large for tin(II)."}, "notes": ["The parameters are for atoms at rest. Velocities are for the γ ray of 23.87 keV. The splitting has the sign of eQVzz, for the excited level's tabulated quadrupole moment Q of −132 mb (Stone, IAEA, INDC(NDS)-0833, 2021).", "The isomer shift is against CaSnO₃ or SnO₂, from the density at the nucleus by a straight line that is fitted to the measured shifts of 27 sites. How well it ranks similar crystals hasn't been tested.", "Spin–orbit coupling is left out, which can move the gradients at and beside Sn. In our tests it moved some heavy elements' by next to nothing, and Bi's in Bi₂Se₃ by over half."], "structure": {"cell": {"a": 3.107, "c": 18.59}, "sites": [["Ti", "1a", 0, 0, 0], ["Ti", "1b", 0, 0, 0.5], ["Ti", "2d", "1/3", "2/3", 0.1232], ["Ti", "2d", "1/3", "2/3", 0.3739], ["Sn", "2c", 0, 0, 0.2481], ["C", "2d", "1/3", "2/3", 0.5689], ["N", "2d", "1/3", "2/3", 0.934]], "relaxed_in": "r²SCAN", "starting_structure": "a calculated one from the Open Quantum Materials Database"}, "values": {"sites": {"Sn": {"isomer_shift_mm_per_s": 1.99, "quadrupole_splitting_mm_per_s": 2.3, "Vzz_1e21_V_per_m2": -27.7, "asymmetry": 0, "Vzz_axis": "along c"}}}, "ground_state": {"method": "r²SCAN", "program": "dft", "energy_above_hull_meV_per_atom": 38, "magnetic_order": "none"}, "notes_on_the_results": {"notes": ["By Löwdin's projections, Sn's valence shell holds 1.43 s and 2.94 p electrons, of which the p orbital along the axis of Vzz holds 1.25 electrons, and the two across it 0.84 each on average. These counts move charge from anions to cations, so they compare only between sites with like neighbours, and to about 0.03 electron. In our tests such counts followed large changes of a gradient, but not always those of about 10%. In a few test crystals an s electron was worth about +3.6 mm/s of shift, and a p electron −0.4."]}, "run_times": {"this_property": ["r²SCAN single point with electric field gradients (12 atoms, 1,600 k-points): 11 s on 16 vCPUs (AMD EPYC).", "r²SCAN single point with electric field gradients (12 atoms, 729 k-points): 17 s on 4 vCPUs (AMD EPYC).", "r²SCAN single point (12 atoms, 729 k-points): 21 s on 4 vCPUs (AMD EPYC).", "Together these used 5.5 vCPU-minutes."]}}